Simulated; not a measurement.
{"formula": "Sb2O2(CO3)", "space_group": "Cm", "property": "band gap", "method": {"name": "HSE06, without phonons or spin–orbit coupling, but for the values that name the coupling", "program": "dft", "known_error": "In our tests on 31 oxides and halides of Zn, Cd, Ga, In, Ge, Sn or Sb, HSE06's gap was nearly always narrower than the measured one, by 0.55 eV on average."}, "notes": ["HSE06's band edges were sought on its k-mesh, at points where the ground state's bands lie at or near their edges, and where its own levels pointed to a narrower gap. So a place that symmetry doesn't fix is usually taken from those bands, and is only rough.", "The change that spin–orbit coupling makes to the gap is from HSE06 made self-consistent with it.", "Coordinates of k are in the reciprocal axes of the conventional cell."], "structure": {"cell": {"a": 5.548, "b": 12.503, "c": 4.148, "beta": 128.42}, "sites": [["Sb", "4b", 0, 0.1573, 0], ["C", "2a", 0.4412, 0, 0.759], ["O", "2a", 0.7044, 0, 0.0999], ["O", "4b", 0.3082, 0.0911, 0.5891], ["O", "4b", 0.3671, 0.2503, 0.2397]], "relaxed_in": "r²SCAN+rVV10", "starting_structure": "a calculated one from the Alexandria database"}, "values": {"band_gap_eV": 3.61, "gap_type": "indirect", "valence_top_at": "near k = (0.46, 0, −0.25)", "conduction_bottom_at": "Γ", "least_direct_gap_eV": 3.9, "least_direct_gap_at": "Γ", "band_gap_with_spin_orbit_eV": 3.59, "least_direct_gap_with_spin_orbit_eV": 3.9}, "ground_state": {"method": "r²SCAN+rVV10", "program": "dft", "energy_above_hull_meV_per_atom": 57, "band_gap_eV": 2.81, "band_gap_with_spin_orbit_eV": 2.79, "magnetic_order": "none"}, "run_times": {"this_property": ["HSE06 single point with band energies, 2 runs (8 atoms): 9 s (32 k-points, bands at 1 k-point) and 14 s (90 k-points, bands at 4 k-points) on 16 vCPUs (AMD EPYC).", "HSE06+SOC single point with band energies (8 atoms, 32 k-points, bands at 1 k-point): 30 s on 16 vCPUs (AMD EPYC).", "Together these used 14 vCPU-minutes."]}}